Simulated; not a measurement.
{"formula": "Y2TiMoO8", "space_group": "I-4", "property": "spin–orbit splittings at the band edges", "method": {"name": "r²SCAN with spin–orbit coupling", "program": "dft", "known_error": "In our tests on 11 semiconductors with no atom heavier than tellurium, r²SCAN's split-off energies were typically 5% under the measured ones (in Carrier and Wei, arXiv:cond-mat/0403409), while its gaps are usually too narrow, and its spin splittings have had only one test against measurement (Sakano et al., arXiv:1205.3005)."}, "notes": ["The bands, and so the gap, were made self-consistent with spin–orbit coupling, with no atom moved.", "Coordinates of k are in the reciprocal axes of the conventional cell.", "The remaining notes are on the crystal's structure and ground state.", "The gap in r²SCAN is typically 20 to 30% too narrow, by our tests."], "structure": {"cell": {"a": 5.138, "c": 11.02}, "sites": [["Y", "2a", 0, 0, 0], ["Y", "2c", 0, 0.5, 0.25], ["Ti", "2b", 0, 0, 0.5], ["Mo", "2d", 0, 0.5, 0.75], ["O", "8g", 0.1613, 0.2517, 0.834], ["O", "8g", 0.1695, 0.7467, 0.4114]], "relaxed_in": "r²SCAN", "starting_structure": "a guess, made by putting other elements into another crystal's structure, and relaxing or resizing it with learned potentials"}, "values": {"r²SCAN_gap_without_the_coupling_eV": 2.77, "r²SCAN_gap_with_the_coupling_eV": 2.77, "valence_top_at": "zone-boundary point k = (0, 0, 1)", "conduction_bottom_at": "zone-boundary point k = (0.5, 0.5, 0)", "valence_spin_splitting_meV": 0, "valence_spin_splitting_coefficient_α_eV_Å": "under 0.05", "conduction_spin_splitting_meV": 0, "conduction_spin_splitting_coefficient_α_eV_Å": "under 0.05"}, "ground_state": {"method": "r²SCAN", "program": "dft", "energy_above_hull_meV_per_atom": 0, "magnetic_order": "none"}, "notes_on_the_results": {"notes": ["Without the coupling, neither edge is a threefold level that lies clear of the other bands, so no split-off energy is given.", "Spins at the valence edge: the band's two branches lie within 1 meV of each other. Near the zone-boundary point k = (0, 0, 1) they have no splitting that is linear in k, or one with a coefficient under 0.05 eV Å. The fit gives about 0.006, which is too small to be resolved here.", "Spins at the conduction edge: the band's two branches lie within 1 meV of each other. Near the zone-boundary point k = (0.5, 0.5, 0) they have no splitting that is linear in k, or one with a coefficient under 0.05 eV Å. The fit gives about 0.019, which is too small to be resolved here."]}, "run_times": {"this_property": ["r²SCAN+SOC single point with band energies (12 atoms, 75 k-points, with a search for the band edges over many further k-points): 29 s on 16 vCPUs (AMD EPYC)."]}}